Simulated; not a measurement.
{"formula": "CaS", "space_group": "Fm-3m", "property": "relaxed structure and ground state", "method": {"name": "BLYP", "program": "dft", "in_general": "The crystal is relaxed with density functional theory in a plane-wave PAW code, using BLYP, a GGA functional, with spin. DFT starts from a learned potential's guess (PET-MAD or PET-OMat) where that lies near the starting structure, and from the starting structure too where the guess goes far. A few collinear magnetic orders are tried wherever a moment survives, and the relaxation keeps the starting symmetry unless such an order lowers it. All this is at 0 K, for perfectly ordered crystals, without zero-point energy, spin–orbit coupling, a Hubbard U or long-range dispersion forces."}, "values": {"volume_Å3_per_atom": 24.19, "density_g_per_cm3": 2.48, "formation_energy_eV_per_atom": -2.298, "band_gap_eV": 2.54, "least_direct_gap_eV": 3.3, "magnetic_order": "none"}, "structure": {"cell": {"a": 5.784}, "sites": [["Ca", "4a", 0, 0, 0], ["S", "4b", 0.5, 0.5, 0.5]], "relaxed_in": "BLYP", "starting_structure": "a measured one from the Crystallography Open Database", "before_relaxation": {"space_group": "Fm-3m", "cell": {"a": 5.69}, "sites": [["Ca", "4a", 0, 0, 0], ["S", "4b", 0.5, 0.5, 0.5]]}}, "measured": ["Measured at an unlisted temperature: a = 5.690 Å (Wyckoff, Crystal Structures, volume 1, 1963; COD 9008606). The relaxed volume is 5.0% larger."], "notes_on_the_results": {"notes": ["Relaxed CaS: space group Fm-3m, 2 atoms in the primitive cell, 24.19 Å³ per atom, 2.48 g/cm³", "Neighbours: Ca has 6 S at 2.89 Å [CaS₆ octahedron]. S has 6 Ca at 2.89 Å.", "Formation energy: −2.298 eV per atom, from fcc Ca (space group Fm-3m) and orthorhombic S₈ (space group Fddd).", "Magnetism: no moments survive from a start with parallel spins.", "Band gap (BLYP): 2.54 eV, indirect, from Γ to X. The least direct gap is 3.30 eV, at X."]}, "run_times": {"this_calculation": ["BLYP single point, 2 runs (2 atoms): 1 s (6×6×6 k-mesh, spin-polarised) and 1 s (9×9×9 k-mesh) on 4 vCPUs (AMD EPYC).", "BLYP relaxation (2 atoms, 6×6×6 k-mesh, 5 steps): 2 s on 4 vCPUs (Intel Xeon).", "BLYP single point with band energies, 2 runs (2 atoms, 6×6×6 k-mesh): 1 s (bands at 46 k-points) and 1 s (bands at 6 k-points) on 4 vCPUs (AMD EPYC).", "Together these used 24 vCPU-seconds."]}}